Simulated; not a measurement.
{"formula": "K2SrUTe4", "space_group": "P2/m", "property": "Bader charges", "method": {"name": "r²SCAN+rVV10, with Bader's analysis of the density", "program": "our DFT code", "known_error": "In our tests on over 100 crystals, our DFT code's and VASP's mean charges of an element differed by 0.01 e in the median, and by about 0.3 e at most, in perchlorates, where our DFT code's match a calculation with all the electrons."}, "notes": ["A Bader charge is not an oxidation state: in a salt it's usually smaller, and in an alloy it also counts how the atoms share the space.", "Our own script averages the atoms' charges, and gives any maximum of the density on a bond between two like atoms of a non-metal or metalloid to those atoms.", "The values leave out spin–orbit coupling.", "The remaining notes are on the crystal's structure and ground state.", "A partly filled 5f shell has several states in r²SCAN, and a calculation can end in one that is up to 0.1 eV per atom above the lowest, with another gap and another ranking of the magnetic orders.", "The ground state's moments on uranium are the spins alone, without the orbital moments that spin–orbit coupling brings. The real moments on uranium, and their order, may be quite different, or they may vanish.", "Spin–orbit coupling, which is left out, splits the 5f bands of uranium, and may change the band gap markedly.", "r²SCAN+rVV10 can choose the wrong magnetic order, or give one to a crystal that really has none."], "caution": "The crystal's structure or ground state is in some doubt; see the notes after the results.", "values": {"mean_charges_e": {"K": 0.8, "Sr": 1.47, "U": 1.83, "Te": -1.22}, "mean_basin_volumes_Å3": {"K": 22.8, "Sr": 20.3, "U": 23.4, "Te": 52.8}}, "structure": {"cell": {"a": 8.042, "b": 4.644, "c": 8.466, "beta": 108.12}, "sites": [["K", "1a", 0, 0, 0], ["K", "1e", 0.5, 0.5, 0], ["Sr", "1f", 0, 0.5, 0.5], ["U", "1g", 0.5, 0, 0.5], ["Te", "2m", 0.2628, 0, 0.718], ["Te", "2n", 0.2777, 0.5, 0.2858]], "relaxed_in": "r²SCAN+rVV10", "starting_structure": "a calculated one from the Alexandria database"}, "ground_state": {"method": "r²SCAN+rVV10", "program": "our DFT code", "energy_above_hull_meV_per_atom": 8, "magnetic_order": "ferromagnetic"}, "notes_on_the_results": {"notes": ["The remaining notes are on the crystal's structure and ground state.", "In r²SCAN+rVV10, a gap as narrow as this crystal's is often half the real one, or less."]}, "run_times": {"this_property": ["Our DFT code, r²SCAN+rVV10 single point with Bader charges (8 atoms, 288 k-points, spin-polarised): 9.4 min on 16 vCPUs (Intel Xeon)."]}}